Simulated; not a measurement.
{"formula": "CuZn4Ga", "space_group": "I4/mcm", "property": "electric field gradients and quadrupole couplings", "method": {"name": "r²SCAN", "program": "dft", "known_error": "In our tests on 74 crystals, 83 quadrupole couplings of various elements lay typically 10% from the measured ones, and within 25% four times in five, though small ones can be far off."}, "notes": ["The gradients are for atoms at rest. Vzz is the tensor's principal value of largest size. A coupling is the size of eQVzz/h, for the isotope's tabulated quadrupole moment Q (Stone, IAEA, INDC(NDS)-0833, 2021)."], "caution": "Some of these results are doubtful; see the notes after them.", "values": {"sites": {"Cu": {"Vzz_1e21_V_per_m2": -1.06, "asymmetry": 0.0, "Vzz_axis": "along c (towards a neighbouring Ga)", "isotope": "63Cu", "quadrupole_coupling_size_MHz": 5.65, "highest_NQR_line_MHz": 2.82}, "Zn": {"Vzz_1e21_V_per_m2": 2.56, "asymmetry": 0.16, "isotope": "67Zn", "quadrupole_coupling_size_MHz": 7.55, "highest_NQR_line_MHz": 2.25}, "Ga": {"Vzz_1e21_V_per_m2": -9.08, "asymmetry": 0.0, "isotope": "69Ga", "quadrupole_coupling_size_MHz": 37.6, "highest_NQR_line_MHz": 18.8}}}, "structure": {"cell": {"a": 6.203, "c": 9.354}, "sites": [["Cu", "4a", 0, 0, 0.25], ["Zn", "16l", 0.1481, 0.6481, 0.1408], ["Ga", "4c", 0, 0, 0]], "relaxed_in": "r²SCAN", "starting_structure": "a calculated one from the Alexandria database"}, "ground_state": {"method": "r²SCAN", "program": "dft", "energy_above_hull_meV_per_atom": 60, "magnetic_order": "none"}, "notes_on_the_results": {"notes": ["At Cu, a coarser mesh of k-points changes the gradient by 20%.", "By Löwdin's projections, Cu's d orbitals hold 9.77 electrons, and dxy + dx²−y² − (dxz + dyz)/2 − dz² is +0.06, with z along the axis of Vzz. These counts move charge from anions to cations, so they compare only between sites with like neighbours, and to about 0.03 electron. A positive imbalance makes Vzz more positive, but uneven p orbitals, which aren't counted, often outweigh it.", "At Zn and Ga, a coarser mesh of k-points may change the gradient by up to a quarter, or by 0.04 × 10²¹ V/m² where it is small.", "The remaining notes are on the crystal's structure and ground state.", "The crystal's relaxation began in space group Fmmm with 12 atoms in the primitive cell, and ended within 0.03 Å of the higher symmetry of space group I4/mcm."]}, "run_times": {"this_property": ["r²SCAN single point with electric field gradients, 2 runs (12 atoms): 12 s (8×8×8 k-mesh) and 18 s (10×10×10 k-mesh) on 16 vCPUs (AMD EPYC).", "r²SCAN single point (12 atoms, 8×8×8 k-mesh): 13 s on 16 vCPUs (AMD EPYC).", "Together these used 11 vCPU-minutes."]}}